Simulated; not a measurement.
{"material": "amorphous SiO₂/largely crystalline HfO₂ with an oxide layer of 75% Gd and 25% In", "family": "dipole layers between amorphous silica and largely crystalline hafnia", "design": {"dopant": "Gd", "codopant": "In", "share": 25}, "added_cations_1e14_per_cm2": {"Gd": 5.44, "In": 1.81}, "method": "Learned potentials made this structure. NEP89 quenched the two films, and PET-MAD relaxed them, and then, with every mass set to 25 u, melted the middle of the stack at 5000 K, held it at 3200 K for 4.5 ps, cooled it to 1400 K in 9 ps and then to 100 K, and relaxed it. r²SCAN in VASP at 420 eV (PAW, Γ point, dipole correction) then relaxed it for up to 12 steps, towards 0.12 eV/Å. Atoms tagged 0 stayed where the potentials put them, and those tagged 2 moved as one body. A threshold shift is the vacuum step of a blank, which is the same stack with a layer of HfO₂, less this stack's. The learned potential is poor for open 4f shells, so it melted Y in place of Gd, and only the DFT relaxation tells the two apart. There Gd is trivalent, with its 4f electrons held in the core, so their levels are left out of the gap. Our DFT code has no PAW file of Eu, Gd or Yb with 4f in the core, so VASP calculated these cells. The undoped ones are our DFT code's.", "check_against_measurements": "This method missed its check: for six elements, differences between mean shifts were 0.32 V off, where 0.25 was allowed and predicting no change gives 0.44. That supports a large change's direction, and not its size. The other quantities are unchecked. Measured with Gd alone, in other stacks: about −0.35 V from a cap of unknown dose, though +0.11 V without the gate's silicon overlayer (Caraveo-Frescas et al., Applied Physics Letters, 2012). No measured shift was compared for In.", "limits": "There is no silicon channel, gate metal or fixed charge, and the layer was put at the interface by hand. The potentials have no explicit long-range electrostatics. PET-MAD's energies favour large dipoles more than r²SCAN's do, so it probably exaggerates differences between layers. The slab's free faces can set its gap. The melt's height is fixed by an assumed volume for each oxide, which the added thickness mostly repeats.", "note": "This is one small glass. Its step scatters from glass to glass by 0.6 to 1.2 V, depending on the layer, so only the mean of many is a prediction. A state's shares are of its weight inside VASP's PAW spheres, and another division would give other shares.", "zero_of_the_shifts": "The blank only adds HfO₂ to HfO₂, which should shift nothing, yet its vacuum step lies 0.26 ± 0.05 V from that of the stack with no layer, for an unknown cause. So the zero of these shifts is unsure by about that much, and those from the blank were mostly more negative than the measured ones.", "threshold_shift_of_all_cells_V": {"mean": -0.324, "standard_error": 0.075, "cells": 127, "mean_from_the_stack_with_no_layer": -0.064}, "r2SCAN": {"vacuum_step_hafnia_less_silica_eV": -1.209, "slab_gap_eV": 3.714, "highest_filled_state_shares": {"O": 0.93, "Si": 0.01, "Hf": 0.05, "Gd": 0.01, "In": 0.0}, "lowest_empty_state_shares": {"O": 0.35, "Si": 0.01, "Hf": 0.14, "Gd": 0.09, "In": 0.42}, "threshold_shift_V": 0.293, "largest_force_left_eV_per_angstrom": 0.184, "dopants": {"Gd": {"effective_coordination_number": 4.76, "oxygen_bond_angstrom": 2.259, "share_of_its_oxygens_on_Si": 0.42, "share_of_its_oxygens_on_Hf": 0.62}, "In": {"effective_coordination_number": 4.94, "oxygen_bond_angstrom": 2.156, "share_of_its_oxygens_on_Si": 0.27, "share_of_its_oxygens_on_Hf": 0.82}}, "Si_O_Si_bridges": 42, "oxygens_on_one_Si": 12, "O_O_bonds": 0}, "structure_from_the_learned_potentials": {"cell_angstrom": [10.5, 10.5, 30.0], "elements": "O O O O O O O O O O Si O O Si O Si O Si Si Si O O Si O Si Si O O O O O O O O O Si Si Si Si O O O O Si Si Si Si O O O O O O Si O Si Si Si O Si Si O O O Si O O O O O O O O O Hf O O Hf O O O O Hf Hf O Hf Hf O O O O O O O Hf Hf Hf O O O Hf O O O O Hf O O O O O Hf Hf O O O O Hf O O O Hf Hf O O Hf Hf O O O Hf O Hf O O Hf Hf O Hf O Hf O O O Gd O O Gd In O Gd O In O Gd O O Gd O O O Gd O O", "tags": "11111101011001100110110011000111111010000000110010101101010001010100000021221212222211112112111112211221111222121222221121212211222221111121221111111111111111111111", "positions_angstrom": [[2.909, 3.612, 11.501], [2.889, 5.877, 13.021], [8.857, 9.892, 10.764], [0.953, 0.096, 10.904], [0.139, 7.379, 11.15], [0.396, 2.809, 11.723], [4.453, 9.65, 7.108], [9.239, 0.877, 12.879], [8.537, 1.467, 6.659], [9.411, 5.292, 11.48], [3.735, 4.944, 12.052], [7.376, 3.233, 5.346], [0.946, 4.693, 7.348], [4.04, 2.946, 17.353], [5.581, 0.144, 10.905], [6.876, 3.673, 9.27], [5.668, 2.308, 6.871], [5.724, 9.352, 11.867], [1.451, 3.597, 10.747], [7.638, 4.477, 6.387], [7.202, 4.542, 10.551], [6.991, 2.092, 9.723], [7.037, 1.801, 6.132], [3.736, 7.984, 9.167], [9.798, 2.419, 12.92], [10.232, 10.226, 9.928], [4.227, 7.091, 6.76], [0.634, 2.072, 6.94], [2.06, 8.692, 7.241], [6.694, 4.341, 15.057], [5.027, 4.419, 12.914], [4.223, 5.846, 10.774], [7.098, 9.596, 12.713], [1.161, 5.151, 10.376], [8.432, 3.271, 12.661], [10.15, 5.696, 7.372], [8.044, 4.648, 11.921], [1.544, 3.213, 7.677], [5.978, 0.838, 9.519], [6.539, 0.26, 5.755], [0.088, 8.867, 9.074], [5.784, 6.479, 8.737], [7.687, 3.846, 7.885], [4.573, 2.698, 7.997], [6.081, 5.21, 13.887], [4.858, 7.058, 9.94], [0.469, 8.68, 7.492], [9.09, 5.178, 6.247], [5.721, 7.994, 10.97], [5.279, 3.87, 8.912], [5.464, 6.656, 14.42], [10.352, 9.984, 6.716], [5.465, 2.288, 16.828], [8.664, 9.954, 12.364], [9.738, 0.863, 8.846], [0.279, 7.81, 12.724], [5.798, 6.813, 7.13], [10.287, 5.992, 10.362], [4.536, 1.378, 8.953], [9.944, 0.983, 7.246], [3.575, 8.362, 7.578], [7.308, 5.671, 12.91], [6.461, 5.6, 6.3], [6.538, 9.637, 16.783], [6.073, 9.755, 6.971], [3.391, 4.355, 17.077], [9.519, 5.755, 8.865], [6.605, 8.215, 6.819], [3.15, 3.108, 7.337], [6.627, 10.364, 8.387], [1.504, 2.949, 9.265], [10.481, 7.232, 6.975], [4.582, 1.357, 22.836], [4.29, 2.604, 18.975], [1.08, 8.078, 24.226], [1.077, 9.332, 22.643], [4.84, 5.11, 19.146], [6.328, 5.494, 23.125], [6.358, 6.112, 17.242], [1.082, 6.607, 22.838], [6.328, 4.119, 24.596], [8.076, 9.334, 22.643], [9.829, 5.496, 23.126], [4.581, 2.827, 24.227], [4.188, 8.481, 15.894], [0.999, 3.98, 20.468], [9.816, 1.242, 19.207], [0.981, 2.49, 18.85], [8.079, 6.61, 22.836], [9.795, 5.215, 20.944], [6.298, 2.732, 20.667], [1.083, 4.081, 22.646], [9.323, 5.241, 16.912], [6.322, 10.416, 20.879], [6.071, 7.671, 16.132], [1.077, 9.107, 20.571], [2.661, 1.292, 19.39], [2.831, 1.679, 24.653], [2.829, 4.12, 24.604], [9.969, 7.94, 20.243], [8.061, 3.799, 20.572], [9.825, 1.681, 24.653], [2.831, 6.931, 24.654], [6.379, 5.233, 21.074], [8.076, 2.486, 18.689], [6.324, 6.488, 19.365], [0.96, 5.43, 18.943], [6.329, 9.371, 24.601], [8.08, 1.362, 22.827], [4.58, 6.609, 22.834], [2.892, 10.45, 20.976], [9.827, 0.244, 23.127], [4.533, 3.843, 20.631], [6.328, 6.928, 24.653], [9.829, 6.93, 24.652], [4.586, 9.334, 22.641], [4.577, 4.082, 22.645], [2.829, 0.245, 23.126], [2.673, 8.001, 20.166], [2.672, 2.678, 20.831], [1.078, 1.357, 22.843], [4.57, 9.07, 20.362], [4.581, 8.078, 24.225], [9.766, 10.475, 20.961], [2.83, 9.372, 24.595], [8.079, 2.828, 24.222], [8.61, 9.278, 17.219], [9.78, 2.672, 20.685], [8.079, 4.086, 22.64], [6.334, 1.678, 24.65], [8.079, 8.079, 24.227], [9.828, 4.122, 24.597], [6.332, 0.242, 23.125], [2.817, 5.192, 20.89], [8.145, 10.372, 18.959], [9.683, 6.37, 18.795], [8.057, 9.061, 20.531], [7.924, 7.83, 18.757], [1.079, 2.83, 24.23], [4.474, 0.016, 18.809], [2.83, 5.492, 23.13], [9.824, 9.372, 24.598], [6.328, 7.943, 20.815], [7.987, 5.163, 19.069], [2.394, 0.088, 12.5], [9.797, 0.433, 17.006], [0.253, 6.664, 13.873], [7.409, 4.125, 17.016], [9.641, 6.662, 15.517], [8.04, 7.993, 15.637], [3.433, 7.662, 13.959], [10.132, 7.826, 17.333], [6.32, 1.252, 19.176], [1.072, 10.445, 19.072], [4.513, 0.059, 16.481], [1.69, 8.606, 12.929], [4.384, 9.368, 12.8], [0.979, 1.482, 15.887], [4.794, 7.746, 18.776], [2.95, 1.65, 17.134], [0.002, 2.586, 14.351], [3.054, 6.191, 18.759], [9.559, 8.824, 13.098], [2.378, 0.466, 14.636]]}, "structure_after_r2SCAN": {"cell_angstrom": [10.5, 10.5, 30.0], "elements": "O O O O O O O O O O Si O O Si O Si O Si Si Si O O Si O Si Si O O O O O O O O O Si Si Si Si O O O O Si Si Si Si O O O O O O Si O Si Si Si O Si Si O O O Si O O O O O O O O O Hf O O Hf O O O O Hf Hf O Hf Hf O O O O O O O Hf Hf Hf O O O Hf O O O O Hf O O O O O Hf Hf O O O O Hf O O O Hf Hf O O Hf Hf O O O Hf O Hf O O Hf Hf O Hf O Hf O O O Gd O O Gd In O Gd O In O Gd O O Gd O O O Gd O O", "tags": "11111101011001100110110011000111111010000000110010101101010001010100000021221212222211112112111112211221111222121222221121212211222221111121221111111111111111111111", "positions_angstrom": [[2.848, 3.502, 11.451], [2.748, 5.706, 12.94], [8.828, 9.876, 10.74], [0.903, 0.154, 10.889], [0.026, 7.384, 11.125], [0.282, 2.786, 11.656], [4.453, 9.65, 7.108], [9.124, 0.877, 12.858], [8.537, 1.467, 6.659], [9.387, 5.284, 11.519], [3.644, 4.868, 11.938], [7.376, 3.233, 5.346], [0.946, 4.693, 7.348], [3.719, 2.911, 17.158], [5.537, 0.076, 10.863], [6.876, 3.673, 9.27], [5.668, 2.308, 6.871], [5.652, 9.299, 11.86], [1.378, 3.566, 10.736], [7.638, 4.477, 6.387], [7.192, 4.594, 10.513], [6.982, 2.096, 9.753], [7.037, 1.801, 6.132], [3.736, 7.984, 9.167], [9.692, 2.414, 12.852], [10.208, 10.222, 9.918], [4.227, 7.091, 6.76], [0.634, 2.072, 6.94], [2.06, 8.692, 7.241], [6.45, 4.258, 14.894], [4.993, 4.391, 12.707], [4.086, 5.806, 10.672], [7.04, 9.563, 12.669], [1.115, 5.135, 10.404], [8.328, 3.264, 12.609], [10.15, 5.696, 7.372], [7.991, 4.669, 11.905], [1.544, 3.213, 7.677], [5.978, 0.838, 9.519], [6.539, 0.26, 5.755], [0.088, 8.867, 9.074], [5.784, 6.479, 8.737], [7.687, 3.846, 7.885], [4.573, 2.698, 7.997], [5.941, 5.208, 13.751], [4.818, 7.017, 9.926], [0.469, 8.68, 7.492], [9.09, 5.178, 6.247], [5.654, 7.914, 11.005], [5.279, 3.87, 8.912], [5.264, 6.621, 14.268], [10.352, 9.984, 6.716], [5.157, 2.237, 16.682], [8.587, 9.947, 12.329], [9.738, 0.863, 8.846], [0.225, 7.874, 12.664], [5.798, 6.813, 7.13], [10.241, 5.975, 10.371], [4.536, 1.378, 8.953], [9.944, 0.983, 7.246], [3.575, 8.362, 7.578], [7.257, 5.696, 12.898], [6.461, 5.6, 6.3], [6.22, 9.593, 16.582], [6.073, 9.755, 6.971], [3.08, 4.313, 16.829], [9.519, 5.755, 8.865], [6.605, 8.215, 6.819], [3.15, 3.108, 7.337], [6.627, 10.364, 8.387], [1.504, 2.949, 9.265], [10.481, 7.232, 6.975], [4.216, 1.282, 22.593], [3.911, 2.584, 18.781], [0.713, 8.003, 23.982], [0.711, 9.257, 22.399], [4.494, 5.082, 18.932], [5.962, 5.419, 22.882], [6.033, 6.047, 17.072], [0.716, 6.532, 22.595], [5.962, 4.044, 24.352], [7.709, 9.259, 22.4], [9.463, 5.42, 22.882], [4.215, 2.752, 23.984], [3.864, 8.334, 15.83], [0.653, 3.928, 20.242], [9.472, 1.193, 19.03], [0.625, 2.434, 18.629], [7.712, 6.535, 22.592], [9.447, 5.161, 20.722], [5.944, 2.693, 20.404], [0.716, 4.006, 22.402], [9.007, 5.258, 16.731], [5.957, 10.365, 20.641], [5.772, 7.62, 16.004], [0.725, 9.064, 20.336], [2.311, 1.247, 19.188], [2.465, 1.604, 24.41], [2.462, 4.045, 24.361], [9.608, 7.906, 20.031], [7.714, 3.734, 20.358], [9.458, 1.606, 24.41], [2.465, 6.856, 24.41], [6.016, 5.17, 20.852], [7.771, 2.429, 18.508], [5.98, 6.438, 19.172], [0.598, 5.373, 18.734], [5.962, 9.296, 24.358], [7.713, 1.287, 22.584], [4.213, 6.534, 22.591], [2.52, 10.398, 20.757], [9.46, 0.169, 22.883], [4.178, 3.811, 20.4], [5.962, 6.853, 24.409], [9.463, 6.855, 24.408], [4.219, 9.258, 22.397], [4.21, 4.007, 22.401], [2.462, 0.17, 22.882], [2.317, 7.979, 19.915], [2.311, 2.632, 20.613], [0.712, 1.282, 22.599], [4.214, 9.023, 20.138], [4.214, 8.003, 23.982], [9.421, 10.423, 20.741], [2.463, 9.296, 24.351], [7.713, 2.753, 23.978], [8.268, 9.23, 17.038], [9.438, 2.629, 20.477], [7.713, 4.011, 22.396], [5.968, 1.602, 24.407], [7.712, 8.004, 23.983], [9.461, 4.047, 24.354], [5.965, 0.167, 22.882], [2.459, 5.14, 20.657], [7.814, 10.323, 18.762], [9.342, 6.324, 18.611], [7.694, 9.004, 20.312], [7.57, 7.783, 18.544], [0.713, 2.755, 23.987], [4.088, -0.03, 18.606], [2.464, 5.417, 22.887], [9.458, 9.297, 24.355], [5.983, 7.898, 20.607], [7.655, 5.135, 18.9], [2.426, 0.163, 12.422], [9.442, 0.378, 16.816], [0.34, 6.837, 13.926], [7.12, 4.06, 16.868], [9.402, 6.685, 15.349], [7.738, 7.928, 15.469], [3.13, 7.544, 13.892], [9.831, 7.822, 17.184], [5.962, 1.199, 18.914], [0.728, 10.404, 18.844], [4.142, 0.008, 16.21], [1.636, 8.672, 12.708], [4.328, 9.327, 12.807], [0.707, 1.385, 15.8], [4.484, 7.718, 18.576], [2.629, 1.622, 16.972], [-0.087, 2.626, 14.265], [2.704, 6.167, 18.481], [9.49, 8.838, 13.091], [2.278, 0.35, 14.598]]}, "run_times": ["melt and quench of 2 cells with the learned potential PET-MAD, 64 runs (164 atoms): 2,525 to 8,018 s each on 4 vCPUs (AMD EPYC, Intel Xeon).", "r²SCAN relaxation in VASP, 128 runs (164 atoms): 1,011 to 12,956 s each on 16 vCPUs (AMD EPYC, Intel Xeon).", "HSE06 single point in VASP, 4 runs (164 atoms): 1,352 to 2,880 s each on 16 vCPUs (AMD EPYC)."]}